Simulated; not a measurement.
{"formula": "Na2YMoO4(PO4)", "space_group": "Ibca", "property": "orbital make-up of the electronic states", "method": {"name": "r²SCAN, with Löwdin's projections of the states", "program": "our DFT code", "known_error": "In our tests on 61 crystals, our DFT code and VASP agreed within 0.05 eV on a centre and 1 point on a share nine times in ten, but another choice of orbitals often changes a share by 10 to 60% of itself, and typically moves a centre by 0.1 eV, or by 0.3 for an early metal's d and 0.7 for a metal's p."}, "notes": ["Our DFT code projects the states on free atoms' orbitals, made orthogonal by Löwdin's method, and our own script averages over energy, so counts and shares are approximate.", "A shell's centre is the mean energy of the middle 80% of its filled states, over all its element's atoms, and its marks are the means around their 10% and 90% points. Its count includes its share of the bonds, so a formally empty shell has one too.", "What a shell has below the lowest energy that is counted, as in the 2s bands of N, O and F, is left out, so its count can be short.", "Energies are from the valence-band top, and states are counted down to −12 eV. A shell may have gaps between its marks, so its centre is a mean and needn't be a level. Weight in a distant band can pull a mark far out, and the centre too.", "The shares of the highest filled and the lowest empty state are means over any states that are degenerate with them. Those within 0.3 eV can differ, since a flatter band nearby can outweigh that state.", "The rest of the states lies in shells that aren't named, such as most elements' outer s, or in no orbital, as between the atoms. Most metals' empty p shells aren't projected on, so their neighbours' counts and shares take in part of that weight.", "The d shell of Y is wide enough to take in part of the neighbours' states, so its weight in the filled states can be too high.", "The remaining notes are on the crystal's structure and ground state.", "In a wide-gap oxide of Ti, V, Nb, Ta, Mo or W, the gap in r²SCAN is typically 0 to 15% below the measured edge of absorption, by our tests."], "structure": {"cell": {"a": 6.89, "b": 12.099, "c": 17.914}, "sites": [["Na", "16f", 0.0089, 0.0515, 0.154], ["Y", "8d", 0.25, 0.3212, 0], ["Mo", "8e", 0, 0.25, 0.3212], ["P", "8d", 0.25, 0.0684, 0], ["O", "16f", 0.0377, 0.1302, 0.7679], ["O", "16f", 0.075, 0.1474, 0.0075], ["O", "16f", 0.2088, 0.2276, 0.378], ["O", "16f", 0.2384, 0.0072, 0.5686]], "relaxed_in": "r²SCAN", "starting_structure": "a calculated one from the Materials Project"}, "values": {"filled_shells": {"Y 4d": {"electrons_per_atom": 1.1, "centre_eV": -2.85, "lower_mark_eV": -5.4, "upper_mark_eV": -0.7}, "Mo 4d": {"electrons_per_atom": 3.4, "centre_eV": -3.23, "lower_mark_eV": -3.7, "upper_mark_eV": -2.6}, "P 3p": {"electrons_per_atom": 1.0, "centre_eV": -4.66, "lower_mark_eV": -5.2, "upper_mark_eV": -3.1}, "O 2p": {"electrons_per_atom": 4.9, "centre_eV": -1.84, "lower_mark_eV": -4.5, "upper_mark_eV": -0.2}}, "shares_within_0.3_eV_of_the_valence_band_top_percent": {"O 2p": 98, "the rest": 1}, "shares_within_0.3_eV_of_the_conduction_band_bottom_percent": {"Mo 4d": 55, "O 2p": 33, "Y 4d": 3, "the rest": 8}, "shares_of_the_highest_filled_state_percent": {"O 2p": 99, "the rest": 1}, "shares_of_the_lowest_empty_state_percent": {"Mo 4d": 54, "O 2p": 30, "Y 4d": 3, "the rest": 14}}, "ground_state": {"method": "r²SCAN", "program": "our DFT code", "energy_above_hull_meV_per_atom": 22, "magnetic_order": "none"}, "run_times": {"this_property": ["Our DFT code, r²SCAN single point with density of states (52 atoms, 5×5×5 k-mesh, 10×10×10 k-mesh for the density of states): 7.8 min on 16 vCPUs (AMD EPYC)."]}}